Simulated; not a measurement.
{"formula": "CsU(AsO4)2", "space_group": "P-3m1", "property": "relaxed structure and formation energy", "method": {"name": "r²SCAN+U (U = 1 eV on uranium)", "program": "dft", "known_error": "On oxides and halides of Ce and uranium in our tests, it missed measured formation enthalpies by 0.04 eV per atom on average."}, "notes": ["A learned potential took the relaxation's first steps, and DFT finished it. No distortion of lower symmetry was looked for, except any that an order of spins or orbitals brings, so the crystal may be unstable against one.", "The values with spin–orbit coupling rest on a further run, with no atom moved and the spins started along c. All the others leave it out.", "The hull is built from a list of measured and predicted phases of these elements, in the same method. Most of those were relaxed by a learned potential and then loosely by DFT, which in a few left the potential's cell as it was.", "The energies of the metals with a U, and of O₂, F₂ and Cl₂, each have a shift that is fitted to measured formation enthalpies.", "A label such as O1 counts that element's sites, in the structure's order.", "Our list of phases has no other structure of this formula, so none was compared.", "The moments on uranium are the spins alone, without the orbital moment, which opposes the spin and is usually as large or larger. The real moments on uranium, and their order, may be quite different, or they may vanish.", "Uranium has no stable isotope, so this crystal is radioactive.", "Its gap is called direct or indirect in the zone of the magnetic cell, which is twice as large as the crystal's primitive cell and folds its bands.", "The formation energy isn't corrected for spin–orbit coupling.", "In our tests on UO₂, CeO₂ and CeF₃, the gap in r²SCAN+U was about 1 to 3 eV too narrow (against the measured gaps in Chen and Kaltsoyannis, J. Phys. Chem. C 126, 11426, 2022; Lukens et al., Chemical Science, 2023; and Itoh et al., Journal of Luminescence, 2009).", "With spin–orbit coupling a gap in r²SCAN+U is usually too narrow, so it needn't be nearer the real one than the gap without.", "r²SCAN+U can choose the wrong magnetic order, or give one to a crystal that really has none."], "caution": "Some of these results are doubtful; see the notes after them.", "structure": {"cell": {"a": 5.682, "c": 8.784}, "sites": [["Cs", "1a", 0, 0, 0], ["U", "1b", 0, 0, 0.5], ["As", "2d", "1/3", "2/3", 0.2779], ["O", "2d", "1/3", "2/3", 0.0928], ["O", "6i", 0.1742, 0.8258, 0.3555]], "relaxed_in": "r²SCAN+U (U = 1 eV on uranium)", "before_relaxation": {"source": "a calculated one from the Alexandria database", "space_group": "P-3m1", "cell": {"a": 5.749, "c": 9.086}, "sites": [["Cs", "1a", 0, 0, 0], ["U", "1b", 0, 0, 0.5], ["As", "2d", "1/3", "2/3", 0.284], ["O", "2d", "1/3", "2/3", 0.1014], ["O", "6i", 0.173, 0.827, 0.3605]]}}, "values": {"formation_energy_eV_per_atom": -2.178, "energy_above_hull_meV_per_atom": 20, "band_gap_eV": 2.47, "gap_is_direct": true, "least_direct_gap_eV": 2.47, "density_g_per_cm3": 4.39, "volume_Å3_per_atom": 20.47, "magnetic_order": "antiferromagnetic", "kind_of_order_is_decided_in_this_method": false, "net_moment_μB_per_formula_unit": 0.0, "band_gap_with_spin_orbit_eV": 2.21, "dimensions_of_bonding": 3, "is_polar": false, "nearest_neighbours_Å": {"As–O": 1.63, "U–O": 2.13, "Cs–O": 3.38}, "neighbours": {"Cs": "12 O (6 at 3.38 and 6 at 3.56 Å)", "U": "6 O at 2.13 Å [UO₆ octahedron]", "As": "4 O (1 at 1.63 and 3 at 1.71 Å) [AsO₄ tetrahedron, angles 105 to 114°]", "O1": "1 As at 1.63 Å and 3 Cs at 3.38 Å", "O2": "1 As at 1.71 Å, 1 U at 2.13 Å and 1 Cs at 3.56 Å"}, "lowest_mixture_of_other_formulas": [{"formula": "Cs2UAs2O9", "space_group": "Pmmn", "share_of_atoms": 0.518, "formation_energy_eV_per_atom": -2.24, "structure_is_from": "the Materials Project"}, {"formula": "UO(AsO4)", "space_group": "C2/c", "share_of_atoms": 0.324, "formation_energy_eV_per_atom": -2.474, "structure_is_from": "Alexandria"}, {"formula": "CsAs3O8", "space_group": "C2/c", "share_of_atoms": 0.111, "formation_energy_eV_per_atom": -1.551, "structure_is_from": "the Materials Project"}, {"formula": "As2O3", "space_group": "P2_1/c", "share_of_atoms": 0.046, "formation_energy_eV_per_atom": -1.354, "structure_is_from": "the Materials Project"}], "energy_above_that_mixture_meV_per_atom": 20}, "notes_on_the_results": {"notes": ["The lowest orders that were compared lie within 1 meV per magnetic atom of each other, so in this method the crystal would order only below about 10 K, if at all, unless other pairs of spins couple more strongly.", "Through its 6 O, U shares corners with 6 As. Through its 4 O, As shares corners with 3 U. That count leaves out Cs.", "The formation energy is relative to bcc Cs, uranium's fitted energy, black As (not its usual form) and O₂'s fitted energy.", "The magnetic order is undecided, since the lowest states are too close to rank with confidence.", "The gap depends on the order: in r²SCAN+U and on the same k-points, another state, with a net moment of 1.0 μB per formula unit, has a gap that is 0.09 eV narrower.", "Occupations of the f shells' natural orbitals, out of 1 for each spin, with U = 1 eV on uranium: U, majority 0.99, 0.21, 0.18 × 2, 0.09 × 3 and minority 0.16, 0.14 × 2, 0.09 × 3, 0.00. These 5f orbitals are found without spin–orbit coupling, which would mix them, so the real states are combinations of them.", "The electrons with a U may settle in several states, and this is the lowest that a search found in this cell."]}, "run_times": {"relaxation_and_ground_state": ["The learned potential PET-OMat, first guess at the structure, which DFT may not use (12 atoms): 6 s on 4 vCPUs (Intel Xeon).", "r²SCAN+U single point, 8 runs: from 12 s (12 atoms, 48 k-points, light settings) to 75 s (24 atoms, 16 k-points, spin-polarised, light settings) on 4 vCPUs (Intel Xeon), summing to 4.1 min.", "r²SCAN+U single point, 5 runs (spin-polarised): from 14 s (12 atoms, 240 k-points) to 78 s (24 atoms, 144 k-points) on 16 vCPUs (Intel Xeon), summing to 2.4 min.", "r²SCAN+U search for the lowest filling of the orbitals, 2 runs (spin-polarised, light settings): 40 s (24 atoms, 9 k-points) and 83 s (12 atoms, 18 k-points) on 4 vCPUs (Intel Xeon).", "r²SCAN+U relaxation (12 atoms, 48 k-points, spin-polarised, 7 steps): 30 s on 16 vCPUs (Intel Xeon).", "r²SCAN+U single point with band energies, 3 runs (24 atoms, spin-polarised): from 26 s (16 k-points, bands at 8 k-points) to 2.5 min (144 k-points, bands at 63 k-points) on 16 vCPUs (Intel Xeon), summing to 4.0 min.", "r²SCAN+U+SOC single point with band energies, 2 runs (24 atoms, 16 k-points): 2.1 min (bands at 8 k-points) and 21 min (with a search for the band edges over many further k-points) on 16 vCPUs (Intel Xeon).", "Together these used 8.4 vCPU-hours."]}}